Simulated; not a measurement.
{"formula": "CuNbS3", "space_group": "Pnma", "property": "band gap under pressure", "method": {"name": "r²SCAN, from cells of slightly less and more volume with the shape and atoms relaxed, at 0 K", "program": "dft", "known_error": "In our tests of r²SCAN on nine mostly stiff crystals without moments, the gap's dE/d ln V was on average 1.0 eV from the measured one and its dE/dP 7 meV per GPa, though a soft crystal's error per GPa can be many times that."}, "notes": ["The remaining notes are on the crystal's structure and ground state.", "r²SCAN puts Cu's and Ag's filled d levels too high, so such a compound's gap is typically 0.6 to 1.1 eV too narrow, and can close."], "caution": "Some of these results are doubtful; see the notes after them.", "structure": {"cell": {"a": 9.542, "b": 3.512, "c": 11.926}, "sites": [["Cu", "4c", 0.2287, 0.25, 0.2132], ["Nb", "4c", 0.3944, 0.25, 0.8657], ["S", "4c", 0.277, 0.25, 0.3988], ["S", "4c", 0.4182, 0.25, 0.0986], ["S", "4c", 0.4157, 0.25, 0.6748]], "relaxed_in": "r²SCAN", "starting_structure": "a calculated one from the Open Quantum Materials Database"}, "values": {"gap_slope_with_pressure_meV_per_GPa": -22.4, "gap_slope_with_log_volume_eV": 0.98, "least_direct_gap_slope_with_log_volume_eV": 0.71, "hydrostatic_bulk_modulus_GPa": 43.9}, "ground_state": {"method": "r²SCAN", "program": "dft", "energy_above_hull_meV_per_atom": 0, "band_gap_eV": 0.51, "magnetic_order": "none"}, "notes_on_the_results": {"notes": ["With 2% less and more volume (steps of 0.02 in ln V), and the shape and atoms relaxed, the pressure changes by +0.95 and −0.81 GPa, which is a bulk modulus of 43.9 GPa. Each 1% of volume changes a by 0.38%, b by 0.14% and c by 0.47%.", "The r²SCAN gap changes by −18 meV when squeezed and by +21 meV when stretched, so dE/d ln V is 0.98 eV and dE/dP is −22.4 meV per GPa.", "The least direct gap changes by −12 meV when squeezed and by +17 meV when stretched, so its dE/d ln V is 0.71 eV and its dE/dP is −16.2 meV per GPa.", "A slope of under 1 eV in the volume is within the method's error, so even its sign is unsure."]}, "run_times": {"this_property": ["r²SCAN relaxation in a fixed cell, 6 runs (20 atoms, 96 k-points): from 15 s (3 steps) to 38 s (6 steps) on 16 vCPUs (AMD EPYC), summing to 2.3 min.", "r²SCAN single point with band energies, 3 runs (20 atoms, 56 k-points, bands at 38 k-points): 11 to 13 s each on 16 vCPUs, summing to 36 s.", "Together these used 46 vCPU-minutes."]}}